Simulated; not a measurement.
{"formula": "SrLaScO4", "space_group": "Cmc2_1", "property": "Bader charges", "method": {"name": "r²SCAN, with Bader's analysis of the density", "program": "our DFT code", "known_error": "In our tests on over 100 crystals, our DFT code's and VASP's mean charges of an element differed by 0.01 e in the median, and by about 0.3 e at most, in perchlorates, where our DFT code's match a calculation with all the electrons."}, "notes": ["A Bader charge is not an oxidation state: in a salt it's usually smaller, and in an alloy it also counts how the atoms share the space.", "Our own script averages the atoms' charges, and gives any maximum of the density on a bond between two like atoms of a non-metal or metalloid to those atoms.", "The remaining notes are on the crystal's structure and ground state.", "The gap in r²SCAN is typically 20 to 30% too narrow, by our tests."], "values": {"mean_charges_e": {"Sr": 1.58, "La": 2.09, "Sc": 2.04, "O": -1.43}, "mean_basin_volumes_Å3": {"Sr": 16.8, "La": 19.4, "Sc": 8.0, "O": 14.8}}, "structure": {"cell": {"a": 5.686, "b": 12.434, "c": 5.841}, "sites": [["Sr", "4a", 0, 0.1052, 0], ["La", "4a", 0, 0.3916, 0.0285], ["Sc", "4a", 0, 0.2463, 0.5162], ["O", "4a", 0, 0.0832, 0.5735], ["O", "4a", 0, 0.4274, 0.4333], ["O", "8b", 0.2462, 0.2704, 0.7685]], "relaxed_in": "r²SCAN", "starting_structure": "a calculated one from the Materials Project"}, "ground_state": {"method": "r²SCAN", "program": "our DFT code", "energy_above_hull_meV_per_atom": 33, "magnetic_order": "none"}, "run_times": {"this_property": ["Our DFT code, r²SCAN single point with Bader charges (14 atoms, 200 k-points): 27 s on 4 vCPUs (AMD EPYC)."]}}